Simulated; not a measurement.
{"formula": "CoCu2Al8", "space_group": "C2/m", "property": "plasma frequency and Fermi velocity", "method": {"name": "r²SCAN", "program": "The DFT code and BoltzTraP2 26.3.1", "known_error": "In our tests on 28 metals, its plasma frequencies missed the measured ones by 13% in the median and were mostly too high, most of all in the magnets Fe and FeSn, at 1.7 and 2.6 times the measured."}, "notes": ["BoltzTraP2 interpolated the bands from 2806 irreducible k-points. The sums over the Fermi surface are at 300 K, without spin–orbit coupling. The plasma frequency is Drude's, unscreened. All electrons are taken to have one mean free path λ, which isn't calculated. Correlations that make electrons heavier are left out.", "The remaining notes are on the crystal's structure and ground state.", "r²SCAN puts the magnetic metals Cr, Fe and Co too low in energy beside many of their compounds, so one that has been made can seem unstable, most of all where that element is among its competing phases."], "structure": {"cell": {"a": 16.434, "b": 4.081, "c": 5.052, "beta": 106.75}, "sites": [["Co", "2a", 0, 0, 0], ["Cu", "4i", 0.3187, 0, 0.2583], ["Al", "4i", 0.0862, 0, 0.4629], ["Al", "4i", 0.1472, 0, 1.014], ["Al", "4i", 0.2646, 0, 0.6845], ["Al", "4i", 0.4692, 0, 0.2128]], "relaxed_in": "r²SCAN", "starting_structure": "a calculated one from the Alexandria database"}, "values": {"plasma_frequency_eV": 4.74, "rms_fermi_velocity_1e5_m_per_s": 7.45, "resistivity_times_mean_free_path_1e-16_ohm_m2": 17.2, "lowest_plasma_frequency_eV": 3.95, "highest_plasma_frequency_eV": 5.29, "resistivity_times_mean_free_path_along_best_axis_1e-16_ohm_m2": 14.2, "resistivity_times_mean_free_path_along_worst_axis_1e-16_ohm_m2": 23.9}, "ground_state": {"method": "r²SCAN", "program": "dft", "energy_above_hull_meV_per_atom": 108, "magnetic_order": "none"}, "notes_on_the_results": {"notes": ["The plasma frequency is 5.29 eV along b, 4.89 at 2° from the normal to the ab plane and 3.95 at 2° from a, with a root mean square of 4.74. On their own k-mesh, these sums have 0.23 states per eV and atom at the Fermi level.", "The resistivity times λ is 14.2 × 10⁻¹⁶ Ω m² along b, 15.9 at 3° from the normal to the ab plane and 23.9 at 3° from a, with a harmonic mean of 17.2."]}, "run_times": {"this_property": ["r²SCAN single point with band energies, 8 runs (11 atoms, 280 k-points): from 9 s (bands at 137 k-points) to 27 s (bands at 1,403 k-points) on 16 vCPUs (AMD EPYC), summing to 2.0 min.", "BoltzTraP2, band interpolation and Boltzmann transport, 4 runs (11 atoms, 8 bands): from 8 s (137 irreducible k-points) to 68 s (2,806 irreducible k-points) on 4 vCPUs (AMD EPYC), summing to 96 s.", "Together these used 39 vCPU-minutes."]}}